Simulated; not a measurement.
{"formula": "La2SnSi", "space_group": "Amm2", "property": "electric field gradients and quadrupole couplings", "method": {"name": "r²SCAN", "program": "dft", "known_error": "In our tests on 74 crystals, none a known magnet or with a U, 83 quadrupole couplings lay typically 10% from the measured ones, but small ones can be far off, and in four salts with nearly degenerate d orbitals Fe's Mössbauer splittings were mostly 1.6 to 3 times too large."}, "notes": ["The gradients are for atoms at rest. Vzz is the tensor's principal value of largest size. A coupling is the size of eQVzz/h, for the isotope's tabulated quadrupole moment Q (Stone, IAEA, INDC(NDS)-0833, 2021). A site's number counts its element's sites in the structure's order.", "Spin–orbit coupling is left out, which can move the gradients at and beside Sn. In our tests it moved some heavy elements' by next to nothing, and Bi's in Bi₂Se₃ by over half.", "The gradients are those of the magnetic state, whose order, uneven filling of the orbitals or slight distortion can give a site a gradient or an asymmetry that the structure's symmetry forbids. Where it makes a site's atoms differ, the largest is given. An NQR line leaves out the hyperfine field of that order, which would split it."], "caution": "Some of these results are doubtful; see the notes after them.", "structure": {"cell": {"a": 6.955, "b": 4.709, "c": 14.188}, "sites": [["La", "2a", 0, 0, 0], ["La", "2a", 0, 0, 0.2575], ["La", "2b", 0.5, 0, 0.0922], ["La", "2b", 0.5, 0, 0.8059], ["Sn", "4c", 0.2935, 0, 0.4398], ["Si", "4c", 0.1809, 0, 0.639]], "relaxed_in": "r²SCAN", "starting_structure": "a calculated one from the Alexandria database"}, "values": {"sites": {"La1": {"Vzz_1e21_V_per_m2": 8.1, "asymmetry": 0.59, "Vzz_axis": "along c", "isotope": "139La", "quadrupole_coupling_size_MHz": 40.4, "highest_NQR_line_MHz": 8.34}, "La2": {"Vzz_1e21_V_per_m2": 1.65, "asymmetry": 0.62, "Vzz_axis": "along b", "isotope": "139La", "quadrupole_coupling_size_MHz": 8.24, "highest_NQR_line_MHz": 1.69}, "La3": {"Vzz_1e21_V_per_m2": 8.7, "asymmetry": 0.17, "Vzz_axis": "along c", "isotope": "139La", "quadrupole_coupling_size_MHz": 43.4, "highest_NQR_line_MHz": 9.26}, "La4": {"Vzz_1e21_V_per_m2": 3.87, "asymmetry": 0.08, "Vzz_axis": "along b", "isotope": "139La", "quadrupole_coupling_size_MHz": 19.3, "highest_NQR_line_MHz": 4.13}, "Sn": {"Vzz_1e21_V_per_m2": -16.1, "asymmetry": 0.46}, "Si": {"Vzz_1e21_V_per_m2": -3.55, "asymmetry": 0.65}}}, "ground_state": {"method": "r²SCAN", "program": "dft", "energy_above_hull_meV_per_atom": 38, "magnetic_order": "ferromagnetic", "kind_of_order_is_decided_in_this_method": false}, "notes_on_the_results": {"notes": ["At Sn and Si, a coarser mesh of k-points may change the gradient by up to a quarter, or by 0.04 × 10²¹ V/m² where it is small.", "The remaining notes are on the crystal's structure and ground state.", "The magnetic order is undecided, since the lowest states are too close to rank with confidence. DFT often gives a metal weak moments that the real one lacks, so this one's may not be real."]}, "run_times": {"this_property": ["r²SCAN single point with electric field gradients, 2 runs (8 atoms, spin-polarised): 2.7 min (900 k-points) and 3.5 min (1,728 k-points) on 16 vCPUs (AMD EPYC)."]}}